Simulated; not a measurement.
{"formula": "Ta2FePt6", "space_group": "C2/m", "property": "plasma frequency and Fermi velocity", "method": {"name": "r²SCAN", "program": "The DFT code and BoltzTraP2 26.3.1", "known_error": "In our tests on 28 metals, its plasma frequencies missed the measured ones by 13% in the median and were mostly too high, most of all in the magnets Fe and FeSn, at 1.7 and 2.6 times the measured."}, "notes": ["BoltzTraP2 interpolated the bands from 1667 irreducible k-points. The sums over the Fermi surface are at 300 K, without spin–orbit coupling. The plasma frequency is Drude's, unscreened. All electrons are taken to have one mean free path λ, which isn't calculated. Correlations that make electrons heavier are left out.", "These are the figures of the magnetic order that is given, and can change much with that order.", "The remaining notes are on the crystal's structure and ground state.", "r²SCAN puts the magnetic metals Cr, Fe and Co too low in energy beside many of their compounds, so one that has been made can seem unstable, most of all where that element is among its competing phases.", "r²SCAN can give a metal moments that are too large, or that the real one lacks, and can choose the wrong order."], "structure": {"cell": {"a": 11.969, "b": 3.847, "c": 6.359, "beta": 109.05}, "sites": [["Ta", "4i", 0.4397, 0, 0.6756], ["Fe", "2a", 0, 0, 0], ["Pt", "4i", 0.1012, 0, 0.6702], ["Pt", "4i", 0.2194, 0, 0.3336], ["Pt", "4i", 0.3412, 0, 0.9953]], "relaxed_in": "r²SCAN", "starting_structure": "a calculated one from the Alexandria database"}, "values": {"plasma_frequency_eV": 2.88, "rms_fermi_velocity_1e5_m_per_s": 3.47, "resistivity_times_mean_free_path_1e-16_ohm_m2": 22.4, "lowest_plasma_frequency_eV": 2.16, "highest_plasma_frequency_eV": 3.56, "resistivity_times_mean_free_path_along_best_axis_1e-16_ohm_m2": 15.5, "resistivity_times_mean_free_path_along_worst_axis_1e-16_ohm_m2": 35.8}, "ground_state": {"method": "r²SCAN", "program": "dft", "energy_above_hull_meV_per_atom": 97, "magnetic_order": "antiferromagnetic"}, "notes_on_the_results": {"notes": ["The plasma frequency is 3.56 eV along b, 2.76 at 8° from c and 2.16 at 8° from the normal to the bc plane, with a root mean square of 2.88. On their own k-mesh, these sums have 0.41 states per eV and atom at the Fermi level.", "The resistivity times λ is 15.5 × 10⁻¹⁶ Ω m² along b, 24.1 at 8° from c and 35.8 at 8° from the normal to the bc plane, with a harmonic mean of 22.4."]}, "run_times": {"this_property": ["r²SCAN single point with band energies, 12 runs (18 atoms, 400 k-points, spin-polarised): from 57 s (bands at 86 k-points) to 3.6 min (bands at 239 k-points) on 16 vCPUs, summing to 27 min.", "BoltzTraP2, band interpolation and Boltzmann transport, 4 runs (18 atoms): from 3 s (16 bands, 86 irreducible k-points) to 25 s (18 bands, 1,667 irreducible k-points) on 4 vCPUs (AMD EPYC), summing to 38 s.", "Together these used 7.1 vCPU-hours."]}}